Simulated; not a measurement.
{"material": "GaN with Ca on 12.5% of the cation sites and Ti on 12.5% of the cation sites, stress-free", "series": ["GaN with 6 X on cation sites and 6 Ti on cation sites, in a cell of 48 formula units, stress-free: the element X changes", "GaN with n Ca on cation sites and n Ti on cation sites, in a cell of 48 formula units, stress-free: the number n changes", "GaN with 6 Ca on cation sites and 6 X on cation sites, in a cell of 48 formula units, stress-free: the element X changes"], "method": "Plane-wave PAW DFT in our DFT code, with static nuclei, in a neutral periodic cell of 48 formula units, Ga36Ca6Ti6N48. Structures were searched with the learned potential PET-MAD, which also proposed the steps, and relaxed on r²SCAN+rVV10's forces at the k-point (¼, ¼, ¼). Values in r²SCAN, PBEsol and LDA are each relaxed again in that functional, on its own lattice, and HSE06's are single points on the r²SCAN+rVV10 structures. Energies, gaps and charges are taken on four k-points that include Γ, after a search for lower electronic states, which also tries spin in the main method, and in the others if the gap is narrow. A gap is between the last filled and the first empty level there, a defect's included. The smooth cutoff is centred at 570 eV, or 510 eV in HSE06. The cell's size and c/a are free, and it keeps its hexagonal shape. The cations are in one fixed quasi-random arrangement. Coordinations are Hoppe's effective ones, with their weighted bond lengths. The dopants' and vacancies' sites aren't searched again in the reversed state, so it can differ in energy. Uniform reversal is a climbing elastic band on which the columns of atoms along c are held in step. The atoms are otherwise free. A barrier is its top over the starting state. That top wasn't tested for a second unstable direction, so a lower way may lie beside it. The polarisation is half the charge that a reversal moves along c, by Berry phases. Those phases, and the images' and the reversed state's energies, are at (¼, ¼, ¼). The steepest slope is the field along c at which the band's own path would run downhill throughout. Nothing is relaxed in a field, so it only estimates the intrinsic coercive field. Real films switch by nuclei and moving walls, at lower fields. The free path holds no atoms, and its barrier depends on the cell's size. It was searched with PET-MAD, on which its way between the saddles rests. The other methods have only the saddle that is highest in the main one.", "known_errors": ["The checks against measurements give mean differences, for r²SCAN+rVV10 unless another method is named. Our marks were set beforehand. A value's is in brackets, and changes between compositions or stresses have to be within 50% of their size, with 80% going the right way.", "The polarisation, against the remanent one of AlScN, AlBN, AlYN, AlGdN, GaScN and ZnMgO films: 7% off on 15 values (mark 10%); the changes are 37% off; 6 of 6 go the right way. This met our marks.", "The steepest slope of a uniform reversal's energy against its polarisation, in stress-free cells, against alloy films' coercive fields: 4.0 times as large on 9 values (mark 50%). This missed our marks. In clamped AlScN it's 6 times. Films switch by nuclei and moving walls.", "That slope's relative changes, against those of coercive fields: the changes are 39% off; 12 of 14 go the right way. This met our marks.", "Barriers have no measured values. Other dopants weren't checked, nor the effects of vacancies.", "VASP's r²SCAN+rVV10 differs by 1% on 6 barriers (of 228 meV per formula unit on average).", "In undoped crystals, on 24 barriers (of 409 meV per formula unit on average), the differences from the RPA are 3% for r²SCAN+rVV10, 4% for r²SCAN, 8% for PBEsol, 4% for LDA and 2% for HSE06.", "The free path is searched twice, the second time harder, and the lower sound one is kept. ", "Our DFT code warns that the Berry phases' mesh is coarse, but 2×2×4 k-points changed 7 polarisations by 0.2% at most.", "Another quasi-random arrangement of the dopants changed 12 uniform barriers by 4% on average, and 19 meV per formula unit at most."], "starting_state": {"r²SCAN+rVV10": {"a_A": 3.273, "c_A": 5.218, "c_over_a": 1.594, "mean_u": 0.3823, "least_and_most_buckling_of_a_column_A": [0.27, 0.73], "volume_per_cation_site_A3": 24.21, "by_element": {"Ga": {"coordination": 3.9, "bond_A": 1.952, "bader_charge_e": 1.65}, "Ti": {"coordination": 3.9, "bond_A": 1.931, "bader_charge_e": 2.03}, "Ca": {"coordination": 4.0, "bond_A": 2.263, "bader_charge_e": 1.45}, "N": {"coordination": 3.7, "bond_A": 1.958, "bader_charge_e": -1.67}}}, "gap_eV": {"r²SCAN+rVV10": 1.64, "HSE06": 2.53}}, "uniform_reversal": {"by the layered hexagonal structure": {"motion": "Each buckled layer flattens, and buckles the other way.", "barrier_meV_per_formula_unit": {"r²SCAN+rVV10": 299.9, "r²SCAN": 310.0, "PBEsol": 277.2, "LDA": 281.2, "HSE06": 311.1}, "polarisation_uC_per_cm2": {"r²SCAN+rVV10": 124.2, "r²SCAN": 123.8, "PBEsol": 124.1, "LDA": 126.4}, "steepest_slope_as_a_field_there_and_back_MV_per_cm": {"r²SCAN+rVV10": [28.7, 28.6], "r²SCAN": [30.2, 29.8], "PBEsol": [26.8, 26.8], "LDA": [27.3, 27.2]}, "reversed_state's_energy_meV_per_formula_unit": {"r²SCAN+rVV10": -2.4, "r²SCAN": -2.0, "PBEsol": -2.4, "LDA": -2.9}, "r²SCAN+rVV10": {"anions'_mean_travel_against_the_cations_A": 1.233, "effective_charge_of_an_anion_over_that_travel_e": -3.04, "images": {"charge_switched_uC_per_cm2": [0.0, 5.3, 14.3, 29.3, 53.3, 85.9, 123.2, 161.2, 194.4, 218.5, 233.6, 242.8, 248.3], "energy_meV_per_formula_unit": [0.0, 13.7, 52.8, 113.7, 192.2, 267.6, 299.7, 266.9, 190.9, 112.7, 51.4, 11.8, -2.4], "largest_force_left_eV_per_A": 0.06}}, "top": {"r²SCAN+rVV10": {"a_A": 3.413, "c_A": 4.624, "c_over_a": 1.355, "mean_u": 0.5001, "least_and_most_buckling_of_a_column_A": [-0.02, 0.01], "volume_per_cation_site_A3": 23.33, "by_element": {"Ga": {"coordination": 3.8, "bond_A": 1.971, "bader_charge_e": 1.67}, "Ti": {"coordination": 4.3, "bond_A": 1.986, "bader_charge_e": 2.06}, "Ca": {"coordination": 4.7, "bond_A": 2.269, "bader_charge_e": 1.43}, "N": {"coordination": 3.7, "bond_A": 1.989, "bader_charge_e": -1.69}}}, "gap_eV": {"r²SCAN+rVV10": 1.68, "HSE06": 2.52}}}}, "lowest_free_path_found": {"search": "PET-MAD relaxed 10 paths, towards 1 reversed state. The one that was kept, by its r²SCAN+rVV10 top, began as the route by the layered hexagonal structure, taken by single columns. It has 17 high summits in PET-MAD, of which r²SCAN+rVV10 refined 1.", "barrier_meV_per_formula_unit": {"r²SCAN+rVV10": 79.2, "r²SCAN": 75.4, "PBEsol": 74.0, "LDA": 78.1, "HSE06": 73.8}, "r²SCAN+rVV10": {"barrier_eV_per_cell": 3.8, "barrier_over_the_lowest_uniform_one": 0.26, "columns_at_the_top": {"under a fifth of the way": 16, "on their way": 1, "over four fifths of the way": 7}}, "top": {"r²SCAN+rVV10": {"a_A": 3.287, "c_A": 5.252, "c_over_a": 1.598, "mean_u": 0.4542, "least_and_most_buckling_of_a_column_A": [-0.74, 0.71], "volume_per_cation_site_A3": 24.58, "by_element": {"Ga": {"coordination": 3.9, "bond_A": 1.948, "bader_charge_e": 1.65}, "Ti": {"coordination": 3.9, "bond_A": 1.933, "bader_charge_e": 2.04}, "Ca": {"coordination": 4.0, "bond_A": 2.275, "bader_charge_e": 1.45}, "N": {"coordination": 3.6, "bond_A": 1.954, "bader_charge_e": -1.67}}}, "gap_eV": {"r²SCAN+rVV10": 1.84, "HSE06": 2.74}}}, "changes": {"from": "GaN, stress-free", "the barrier to uniform reversal by the layered hexagonal structure, in meV per formula unit": {"r²SCAN+rVV10": -190.3, "r²SCAN": -185.4, "PBEsol": -190.9, "LDA": -205.8, "HSE06": -178.6, "methods_agree_on_the_sign": "yes"}, "the barrier on the lowest free path found, in meV per formula unit": {"r²SCAN+rVV10": -47.0, "r²SCAN": -44.6, "PBEsol": -44.5, "LDA": -48.5, "HSE06": -42.6, "methods_agree_on_the_sign": "yes"}, "the polarisation that reverses by the layered hexagonal structure, in μC/cm²": {"r²SCAN+rVV10": -10.0, "r²SCAN": -9.7, "PBEsol": -9.6, "LDA": -10.2, "methods_agree_on_the_sign": "yes"}}, "r²SCAN+rVV10_structure_at_the_top_by_the_layered_hexagonal_structure": {"cell_A": [[10.24, 0.0, 0.0], [0.0, 11.825, 0.0], [0.0, 0.0, 9.248]], "fractional_positions": {"Ga": "0.9991 0.9997 0.9753; 0.1622 0.2553 0.9701; 0.0021 0.1655 0.2216; 0.1639 0.4145 0.2186; 0.9942 0.9980 0.4657; 0.1611 0.2539 0.4703; 0.9938 0.1669 0.7192; 0.1496 0.4176 0.7185; 0.9981 0.5009 0.9746; 0.9983 0.6672 0.2237; 0.1663 0.9173 0.2321; 0.9931 0.5001 0.4659; 0.1575 0.7450 0.4737; 0.9916 0.6657 0.7182; 0.1598 0.9126 0.7090; 0.3331 0.1728 0.2243; 0.4986 0.4165 0.2237; 0.5028 0.2557 0.4810; 0.3271 0.4997 0.9548; 0.5077 0.7366 0.9649; 0.5026 0.9151 0.2166; 0.5133 0.7448 0.4772; 0.5092 0.9113 0.7256; 0.8385 0.2528 0.9702; 0.6658 0.1713 0.2224; 0.6715 0.9976 0.4631; 0.8324 0.2470 0.4717; 0.6721 0.1649 0.7229; 0.8406 0.4143 0.7208; 0.6730 0.5000 0.9601; 0.8352 0.7494 0.9750; 0.8347 0.9208 0.2135; 0.6728 0.4992 0.4819; 0.8355 0.7549 0.4655; 0.6880 0.6709 0.7190; 0.8375 0.9189 0.7270", "Ti": "0.1557 0.7490 0.9719; 0.5021 0.2611 0.9662; 0.3335 0.6601 0.2195; 0.3228 0.4975 0.4781; 0.8341 0.4133 0.2211; 0.6694 0.6612 0.2232", "Ca": "0.3298 0.9977 0.9724; 0.3396 0.9967 0.4686; 0.3260 0.1643 0.7159; 0.5054 0.4262 0.7183; 0.3342 0.6805 0.7186; 0.6672 0.0037 0.9751", "N": "0.0005 0.0011 0.2184; 0.1620 0.2519 0.2188; 0.9977 0.1644 0.4645; 0.1554 0.4199 0.4567; 0.0020 0.0046 0.7224; 0.1390 0.2617 0.7205; 0.9987 0.1668 0.9762; 0.1632 0.4225 0.9797; 0.9962 0.4992 0.2205; 0.1688 0.7446 0.2114; 0.9957 0.6628 0.4580; 0.1450 0.9028 0.4618; 0.9943 0.5043 0.7196; 0.1397 0.7542 0.7355; 0.9936 0.6621 0.9837; 0.1438 0.9003 0.9808; 0.3297 0.0037 0.2204; 0.5017 0.2547 0.2117; 0.3333 0.1923 0.4608; 0.5026 0.4244 0.4638; 0.3353 0.9671 0.7188; 0.5188 0.2449 0.7394; 0.3341 0.1942 0.9797; 0.4981 0.4291 0.9784; 0.3299 0.4981 0.2356; 0.5025 0.7295 0.2263; 0.3294 0.6655 0.4579; 0.5245 0.8992 0.4428; 0.3067 0.4945 0.6944; 0.5332 0.7514 0.7165; 0.3333 0.6617 0.9820; 0.5031 0.8880 0.9983; 0.6732 0.0064 0.2311; 0.8377 0.2531 0.2245; 0.6653 0.1700 0.4621; 0.8327 0.4138 0.4605; 0.6703 0.0011 0.7077; 0.8327 0.2515 0.7176; 0.6710 0.1924 0.9837; 0.8370 0.4171 0.9812; 0.6691 0.4953 0.2196; 0.8324 0.7528 0.2237; 0.6769 0.6603 0.4556; 0.8353 0.9162 0.4716; 0.6961 0.5124 0.7220; 0.8407 0.7551 0.7167; 0.6752 0.6607 0.9865; 0.8485 0.9067 0.9687"}}, "run_times": ["one route's r²SCAN+rVV10 relaxations and elastic bands in our DFT code, with starts and steps from PET-MAD (96 atoms): 718 s on 8 vCPUs (AMD EPYC).", "a search for paths with PET-MAD, and its r²SCAN+rVV10 saddles in our DFT code (96 atoms): 1,757 s on 16 vCPUs (AMD EPYC).", "a search for paths with PET-MAD, and its r²SCAN+rVV10 saddles in our DFT code (96 atoms): 8,176 s on 8 vCPUs (AMD EPYC).", "r²SCAN+rVV10 single points in our DFT code, with a search for lower electronic states and Bader charges (96 atoms): 870 s on 8 vCPUs (AMD EPYC).", "the phases, bands and saddle relaxed again in r²SCAN, in our DFT code, with steps from PET-MAD (96 atoms): 536 s on 8 vCPUs (AMD EPYC).", "r²SCAN single points in our DFT code, with a search for lower electronic states (96 atoms): 297 s on 8 vCPUs (AMD EPYC).", "the phases, bands and saddle relaxed again in PBEsol, in our DFT code, with steps from PET-MAD (96 atoms): 638 s on 8 vCPUs (Intel Xeon).", "PBEsol single points in our DFT code, with a search for lower electronic states (96 atoms): 87 s on 8 vCPUs (AMD EPYC).", "the phases, bands and saddle relaxed again in LDA, in our DFT code, with steps from PET-MAD (96 atoms): 1,697 s on 8 vCPUs (Intel Xeon).", "LDA single points in our DFT code, with a search for lower electronic states (96 atoms): 94 s on 8 vCPUs (AMD EPYC).", "HSE06 single points in our DFT code, with a search for lower electronic states (96 atoms): 3,560 s on 16 vCPUs (Intel Xeon).", "r²SCAN+rVV10 single points in our DFT code, with a search for lower electronic states and Berry phases (96 atoms): 347 s on 16 vCPUs (AMD EPYC).", "r²SCAN single points in our DFT code, with a search for lower electronic states and Berry phases (96 atoms): 831 s on 8 vCPUs (Intel Xeon).", "PBEsol single points in our DFT code, with a search for lower electronic states and Berry phases (96 atoms): 300 s on 8 vCPUs (Intel Xeon).", "LDA single points in our DFT code, with a search for lower electronic states and Berry phases (96 atoms): 121 s on 8 vCPUs (AMD EPYC)."]}